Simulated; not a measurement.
{"material": "amorphous Si₄₀Al₃₈B₂₂ oxynitride with 17% N", "family": "silicate glasses and oxynitrides", "design": {"base": "Si", "second": "B", "second_percent": 22, "third": "Al", "third_percent": 38, "fourth": null, "fourth_percent": 0, "nitrogen": 17}, "nominal_atomic_percent": {"Al": 14.8, "B": 8.57, "N": 10.38, "O": 50.66, "Si": 15.58}, "method": "One cell of this glass, which learned potentials quenched from the melt and DFT then relaxed. One cell's values scatter about the glass's. Springs kept the hot anions from pairing. So fast a quench leaves more disorder than a real glass has, and the composition may really crystallise or unmix. VASP then calculated the cells in r²SCAN+rVV10 at one k-point, without spin. A cell counts as relaxed if no force is over 0.15 eV/Å. A learned potential proposes how the ions follow a strain or a field, and directions in which it slides are pinned. That can leave one cell's modulus a fifth too high. The moduli are Voigt's averages, an upper bound. Neighbours are counted within 1.32 times the cation's usual distance to its three nearest anions, and their means are over the cations. The mean bond length averages each kind of bond's median. The formation energy is from the elements' crystals and molecules, whose runs had their own cutoff and k-meshes, with no correction. The electrons' responses are plain r²SCAN's. The spectrum is of independent electrons on a finer mesh, with the empty bands raised by HSE06's shift. Tauc's line is fitted where α is 30,000 to 200,000 per cm, and no gap is given where it ends well below the cells' lowest transitions. The index is at 633 nm, from ε∞ in a finite field, with that spectrum's dispersion.", "check_against_measurements": {"summary": "Against measurements on dense films and bulk glasses of oxides and oxynitrides, this method's mean error, and its root-mean-square error in a change, were: density 1% low and 5% (45 cases); Young's modulus 18% low and 21% (29 cases); index 1% high and 3% (34 cases); dielectric constant κ 3% low and 37% (76 cases); Tauc gap 13% low and 23% (31 cases, and 1 with no value). Over amorphous materials of all sorts, they were 1% high and 2% for 50 bond lengths, and 1% high and 13% for 53 coordination numbers. No formation energy or thermal conductivity was compared.", "properties": {"density": {"bar": "met", "least_change_taken_as_resolved": "12%"}, "Young's modulus": {"bar": "missed, with an error in a change of 21% (23% among films), against a bar of 11% and 64% for predicting no change", "least_change_taken_as_resolved": "26%"}, "refractive index": {"bar": "missed, with an error in a change of 4.1% among films, against a bar of 3.5% and 19% for predicting no change", "least_change_taken_as_resolved": "7%"}, "dielectric constant κ": {"bar": "missed, with an error in a change of 37% (45% among films), against a bar of 15% and 90% for predicting no change", "least_change_taken_as_resolved": "57%"}, "Tauc gap": {"bar": "missed, with an error in a change of 23%, against a bar of 9% and 39% for predicting no change", "least_change_taken_as_resolved": "26%"}, "mean bond length": {"bar": "missed, with an error in a change of 2.7% among films, against a bar of 2% and 22% for predicting no change", "least_change_taken_as_resolved": "4%"}, "mean coordination number": {"bar": "missed, with an error in a change of 13% (15% among films), against a bar of 10% and 69% for predicting no change", "least_change_taken_as_resolved": "17%"}}}, "caution": "Some of these results are doubtful; see the notes after them.", "atoms_in_the_cell": {"Al": 15, "B": 9, "N": 10, "O": 51, "Si": 15}, "density_g_per_cm3": 2.528, "youngs_modulus_gpa": 81.0, "mean_coordination": 3.821, "mean_bond_length_angstrom": 1.663, "formation_energy_ev_per_atom": -2.571, "static_dielectric_constant": 6.376, "refractive_index": 1.624, "tauc_gap_ev": 5.669, "bulk_modulus_gpa": 61.423, "shear_modulus_gpa": 31.635, "electronic_dielectric_constant": 2.594, "hse06_gap_between_levels_at_gamma_ev": 4.827, "failures": [], "structure_from_the_learned_potential": {"cubic_cell_side_angstrom": 10.717, "positions_angstrom": {"Al": [[9.182, 0.503, 0.348], [10.372, 6.645, 2.457], [3.809, 7.901, 3.741], [7.087, 4.567, 8.69], [0.871, 1.984, 9.43], [5.727, 6.666, 5.345], [10.593, 4.078, 1.712], [4.923, 2.229, 7.926], [8.251, 8.147, 4.333], [0.942, 10.191, 7.236], [3.208, 10.122, 2.123], [10.448, 1.768, 5.379], [8.254, 8.426, 9.819], [8.571, 1.828, 2.909], [8.133, 7.206, 7.288]], "B": [[5.388, 9.927, 10.693], [3.979, 5.908, 0.727], [2.184, 5.831, 2.453], [7.731, 3.994, 2.951], [10.103, 10.426, 4.579], [6.227, 2.666, 4.583], [5.84, 5.807, 2.562], [1.92, 1.93, 1.425], [10.137, 6.462, 5.288]], "N": [[7.365, 2.911, 3.782], [0.866, 5.209, 2.83], [2.912, 1.25, 2.345], [4.875, 2.681, 4.02], [0.58, 0.054, 5.421], [3.848, 3.032, 6.71], [2.21, 1.869, 0.006], [8.444, 4.512, 9.949], [9.467, 7.102, 9.114], [5.512, 3.82, 8.481]], "O": [[2.783, 5.478, 1.281], [8.077, 1.004, 1.551], [9.003, 3.63, 2.373], [2.611, 6.786, 3.277], [2.594, 4.049, 4.546], [4.839, 2.275, 0.978], [10.004, 5.683, 0.946], [1.526, 6.682, 9.078], [5.169, 5.736, 1.386], [5.318, 5.159, 5.965], [0.818, 2.641, 1.823], [4.294, 1.257, 9.132], [5.531, 0.459, 2.845], [2.71, 9.856, 6.468], [9.71, 0.906, 3.923], [8.56, 10.059, 10.003], [0.496, 8.8, 10.153], [1.002, 0.863, 8.158], [9.46, 6.74, 4.011], [4.279, 7.843, 5.512], [2.097, 9.091, 1.383], [3.442, 5.546, 7.754], [0.207, 3.557, 8.809], [0.446, 8.625, 7.599], [6.868, 0.808, 7.867], [9.099, 1.379, 6.389], [7.163, 8.96, 3.274], [7.046, 6.077, 7.926], [3.612, 8.074, 8.148], [9.451, 9.314, 4.703], [7.069, 5.167, 2.7], [4.592, 8.903, 2.521], [7.568, 8.777, 8.04], [0.117, 3.331, 4.87], [2.772, 1.38, 5.056], [5.329, 9.726, 6.878], [0.632, 5.839, 5.34], [8.207, 3.102, 7.976], [7.804, 7.121, 0.241], [10.423, 8.241, 1.934], [6.5, 2.306, 5.939], [2.778, 9.573, 3.927], [7.218, 7.512, 5.62], [6.343, 9.551, 0.841], [5.598, 9.711, 9.39], [5.359, 6.598, 3.596], [3.979, 6.447, 10.196], [10.689, 0.007, 1.093], [9.734, 1.919, 10.058], [4.202, 10.518, 0.435], [9.545, 6.841, 6.381]], "Si": [[3.981, 8.841, 6.804], [3.108, 6.664, 8.837], [2.244, 10.614, 5.016], [7.728, 1.888, 6.954], [8.918, 6.065, 10.415], [6.436, 9.942, 8.056], [9.39, 3.317, 9.229], [0.309, 7.762, 8.945], [1.069, 4.557, 4.454], [3.523, 2.823, 5.105], [0.566, 9.244, 0.983], [3.839, 1.417, 10.646], [4.568, 4.507, 7.235], [4.555, 1.777, 2.541], [6.053, 9.682, 2.429]]}}, "structure_relaxed_by_dft": {"cubic_cell_side_angstrom": 10.728, "positions_angstrom": {"Al": [[9.202, 0.51, 0.343], [10.378, 6.657, 2.46], [3.811, 7.913, 3.742], [7.094, 4.567, 8.714], [0.881, 1.999, 9.419], [5.722, 6.671, 5.354], [10.6, 4.089, 1.727], [4.949, 2.219, 7.926], [8.255, 8.157, 4.351], [0.946, 10.201, 7.241], [3.218, 10.137, 2.12], [10.461, 1.768, 5.395], [8.263, 8.432, 9.833], [8.596, 1.845, 2.91], [8.133, 7.209, 7.297]], "B": [[5.398, 9.929, 10.709], [3.974, 5.911, 0.733], [2.181, 5.831, 2.463], [7.729, 3.995, 2.955], [10.106, 10.432, 4.591], [6.226, 2.666, 4.58], [5.842, 5.817, 2.568], [1.916, 1.935, 1.398], [10.146, 6.47, 5.303]], "N": [[7.366, 2.905, 3.779], [0.862, 5.215, 2.847], [2.908, 1.258, 2.33], [4.876, 2.687, 4.02], [0.583, 0.046, 5.421], [3.862, 3.024, 6.718], [2.218, 1.861, 10.709], [8.464, 4.517, 9.961], [9.481, 7.117, 9.133], [5.526, 3.813, 8.489]], "O": [[2.781, 5.463, 1.29], [8.102, 1.025, 1.545], [9.019, 3.641, 2.394], [2.615, 6.798, 3.274], [2.593, 4.05, 4.556], [4.843, 2.274, 0.97], [10.021, 5.688, 0.953], [1.524, 6.694, 9.092], [5.163, 5.743, 1.395], [5.304, 5.166, 5.973], [0.812, 2.66, 1.785], [4.337, 1.235, 9.136], [5.528, 0.467, 2.856], [2.714, 9.869, 6.474], [9.715, 0.907, 3.934], [8.569, 10.067, 10.021], [0.518, 8.833, 10.146], [1.001, 0.881, 8.139], [9.475, 6.761, 4.019], [4.283, 7.86, 5.513], [2.105, 9.11, 1.381], [3.442, 5.534, 7.787], [0.206, 3.563, 8.797], [0.45, 8.633, 7.596], [6.866, 0.805, 7.872], [9.108, 1.372, 6.402], [7.174, 8.985, 3.292], [7.059, 6.078, 7.946], [3.61, 8.076, 8.15], [9.442, 9.327, 4.736], [7.067, 5.17, 2.712], [4.6, 8.919, 2.533], [7.589, 8.786, 8.043], [0.107, 3.336, 4.877], [2.776, 1.38, 5.049], [5.334, 9.731, 6.895], [0.634, 5.846, 5.356], [8.207, 3.099, 7.993], [7.811, 7.125, 0.24], [10.445, 8.246, 1.917], [6.512, 2.304, 5.942], [2.781, 9.585, 3.925], [7.214, 7.516, 5.63], [6.353, 9.566, 0.856], [5.622, 9.695, 9.409], [5.365, 6.616, 3.603], [3.969, 6.475, 10.222], [10.708, 0.011, 1.09], [9.754, 1.916, 10.057], [4.208, 10.522, 0.436], [9.543, 6.84, 6.396]], "Si": [[3.981, 8.849, 6.81], [3.109, 6.668, 8.852], [2.245, 10.628, 5.015], [7.734, 1.891, 6.962], [8.936, 6.07, 10.427], [6.448, 9.945, 8.071], [9.402, 3.321, 9.235], [0.309, 7.776, 8.951], [1.068, 4.561, 4.469], [3.529, 2.825, 5.115], [0.575, 9.257, 0.973], [3.849, 1.411, 10.64], [4.573, 4.501, 7.255], [4.548, 1.789, 2.539], [6.061, 9.703, 2.445]]}}, "notes_on_the_results": {"known_limit": "Over the 6 cells of amorphous Si₄₀Al₃₈B₂₂ oxynitride with 17% N, 5 of the 51 B atoms have only two neighbours. The learned potential's fast quench often leaves such atoms, so boron's coordination here, and the properties that depend on it, needn't be a real glass's."}, "run_times": ["melt and quench on the learned potential PET-MAD-S 1.6 (with VASP's single points, to correct its pressure), 6 runs (95 to 100 atoms): 3,461 to 10,637 s each on 4 vCPUs (AMD EPYC, Intel Xeon).", "r²SCAN+rVV10 relaxation in VASP, 6 runs (95 to 100 atoms): 188 to 538 s each on 16 vCPUs (AMD EPYC, Intel Xeon).", "r²SCAN response to a field in VASP, 4 runs (98 to 100 atoms): 598 to 1,858 s each on 16 vCPUs (AMD EPYC, Intel Xeon).", "r²SCAN+rVV10 force constants in VASP, 4 runs (98 to 100 atoms): 339 to 688 s each on 16 vCPUs (AMD EPYC, Intel Xeon).", "r²SCAN+rVV10 elastic constants in VASP, 6 runs (95 to 100 atoms): 584 to 1,063 s each on 16 vCPUs (AMD EPYC, Intel Xeon).", "HSE06 levels in VASP, 4 runs (98 to 100 atoms): 77 to 143 s each on 16 vCPUs (AMD EPYC, Intel Xeon).", "r²SCAN optical spectrum in VASP, 4 runs (98 to 100 atoms): 323 to 842 s each on 16 vCPUs (AMD EPYC, Intel Xeon).", "r²SCAN response to a field in VASP (again, by damped steps, as the Born charges had missed their sum rule), 2 runs (100 atoms): 1,037 to 1,159 s each on 16 vCPUs (AMD EPYC, Intel Xeon)."]}